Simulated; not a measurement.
{"material": "amorphous SiO₂/largely crystalline HfO₂ with an oxide layer of 50% Mo and 50% Ti", "family": "dipole layers between amorphous silica and largely crystalline hafnia", "design": {"dopant": "Mo", "codopant": "Ti", "share": 50}, "added_cations_1e14_per_cm2": {"Mo": 3.63, "Ti": 3.63}, "method": "Learned potentials made this structure. NEP89 quenched the two films, and PET-MAD relaxed them, and then, with every mass set to 25 u, melted the middle of the stack at 5000 K, held it at 3200 K for 4.5 ps, cooled it to 1400 K in 9 ps and then to 100 K, and relaxed it. r²SCAN at 500 eV (PAW, Γ point, dipole correction) then relaxed it for up to 12 steps, towards 0.12 eV/Å. Atoms tagged 0 stayed where the potentials put them, and those tagged 2 moved as one body. The undoped stacks' and crystalline oxides' values were calculated beforehand in the DFT code, with the same PAW files. A threshold shift is the vacuum step of a blank, which is the same stack with a layer of HfO₂, less this stack's.", "check_against_measurements": "This method missed its check: for six elements, differences between mean shifts were 0.32 V off, where 0.25 was allowed and predicting no change gives 0.44. That supports a large change's direction, and not its size. The other quantities are unchecked. No measured shift was compared for Mo. Measured with Ti alone, in other stacks: about +0.25 V for 1 nm of its oxide (Maeng et al., Applied Physics Letters 96, 082905, 2010).", "limits": "There is no silicon channel, gate metal or fixed charge, and the layer was put at the interface by hand. The potentials have no explicit long-range electrostatics. PET-MAD's energies favour large dipoles more than r²SCAN's do, so it probably exaggerates differences between layers. The slab's free faces can set its gap. The melt's height is fixed by an assumed volume for each oxide, which the added thickness mostly repeats.", "note": "This is one small glass. Its step scatters from glass to glass by 0.6 to 1.2 V, depending on the layer, so only the mean of many is a prediction. A state's shares are as the DFT code divides it among the atoms, and another division would give other shares.", "zero_of_the_shifts": "The blank only adds HfO₂ to HfO₂, which should shift nothing, yet its vacuum step lies 0.26 ± 0.05 V from that of the stack with no layer, for an unknown cause. So the zero of these shifts is unsure by about that much, and those from the blank were mostly more negative than the measured ones.", "threshold_shift_of_all_cells_V": {"mean": -0.268, "standard_error": 0.067, "cells": 127, "mean_from_the_stack_with_no_layer": -0.002}, "r2SCAN": {"vacuum_step_hafnia_less_silica_eV": -1.639, "slab_gap_eV": 2.978, "highest_filled_state_shares": {"O": 0.95, "Si": 0.0, "Hf": 0.04, "Ti": 0.0, "Mo": 0.0}, "lowest_empty_state_shares": {"O": 0.39, "Si": 0.02, "Hf": 0.0, "Ti": 0.05, "Mo": 0.54}, "threshold_shift_V": -0.202, "largest_force_left_eV_per_angstrom": 0.095, "dopants": {"Mo": {"effective_coordination_number": 3.78, "oxygen_bond_angstrom": 1.779, "share_of_its_oxygens_on_Si": 0.12, "share_of_its_oxygens_on_Hf": 0.53}, "Ti": {"effective_coordination_number": 4.63, "oxygen_bond_angstrom": 1.898, "share_of_its_oxygens_on_Si": 0.17, "share_of_its_oxygens_on_Hf": 0.72}}, "Si_O_Si_bridges": 45, "oxygens_on_one_Si": 6, "O_O_bonds": 0}, "structure_from_the_learned_potentials": {"cell_angstrom": [10.5, 10.5, 30.0], "elements": "O Si O Si O O Si Si O Si O Si O O O O Si O O O O Si Si O O O Si O O O O O Si O O O O Si O O O O Si O O Si Si Si O O O Si O O Si O O O O O O Si Si O O O O O Si Si Si Si O Hf O O Hf O O O Hf Hf O O O Hf O Hf O Hf O O Hf O O O O Hf O O O O O Hf Hf O O Hf Hf O O Hf Hf O Hf O O Hf O O O O O O O O Hf O Hf O Hf O O O O O O Hf O O O Hf Hf Hf O Ti O O Mo O Ti O O Mo O O O O O O O O Mo O O Ti O Ti O O Mo O", "tags": "0011100001111100010101111001100101010111011010111111001101100000000000111122222221121211112122221211111121212222222221211112222111221212111121111111111111111111111111111111", "positions_angstrom": [[10.264, 2.8, 5.436], [2.263, 7.018, 6.981], [4.1, 5.54, 12.566], [7.66, 0.568, 12.085], [3.944, 7.607, 10.973], [3.798, 2.827, 8.226], [10.419, 5.594, 7.476], [8.931, 3.667, 5.945], [3.517, 6.931, 5.978], [4.7, 7.04, 12.323], [6.153, 2.277, 9.313], [4.545, 2.57, 9.63], [7.693, 4.579, 11.67], [4.44, 8.006, 13.611], [2.628, 7.058, 8.561], [5.298, 7.05, 7.802], [6.586, 6.3, 8.394], [6.564, 0.28, 13.29], [7.691, 7.498, 8.459], [8.674, 6.738, 10.677], [1.378, 5.684, 6.798], [0.14, 0.168, 12.681], [4.128, 9.032, 14.833], [8.987, 2.674, 9.93], [0.623, 9.58, 13.786], [4.754, 1.205, 6.284], [3.985, 2.627, 6.621], [6.966, 0.08, 10.693], [10.102, 3.736, 12.002], [5.816, 10.239, 8.255], [1.142, 0.468, 6.067], [2.748, 8.669, 15.644], [9.658, 3.0, 8.507], [1.094, 7.107, 16.825], [2.437, 2.69, 6.073], [2.21, 3.562, 12.364], [10.167, 6.987, 8.253], [7.272, 6.028, 11.128], [4.144, 3.721, 10.648], [3.768, 0.012, 14.084], [7.506, 3.908, 5.159], [1.417, 8.174, 10.504], [5.907, 0.655, 9.6], [3.308, 9.922, 7.377], [0.714, 0.05, 11.15], [5.055, 7.336, 6.214], [0.596, 9.458, 9.953], [9.053, 7.556, 9.314], [6.345, 5.69, 9.84], [7.887, 2.152, 12.179], [9.536, 9.018, 9.768], [3.172, 4.604, 11.604], [1.452, 8.335, 6.473], [1.031, 9.946, 8.473], [2.594, 7.124, 10.172], [4.375, 0.996, 10.17], [5.306, 8.948, 5.991], [2.274, 5.622, 10.705], [6.308, 6.97, 12.025], [5.923, 6.235, 5.349], [10.247, 4.506, 8.659], [1.723, 9.815, 7.052], [6.281, 4.722, 5.92], [6.855, 5.044, 7.41], [4.933, 3.802, 5.992], [8.547, 2.899, 7.328], [9.44, 5.187, 6.255], [0.447, 2.175, 7.922], [0.943, 2.064, 6.352], [4.836, 10.209, 6.949], [0.762, 3.258, 13.02], [8.675, 3.326, 11.403], [2.421, 1.239, 17.197], [9.469, 3.808, 17.678], [0.594, 6.312, 24.778], [0.589, 8.753, 24.839], [9.344, 2.365, 24.416], [2.34, 6.361, 22.819], [4.089, 6.31, 24.776], [2.341, 1.113, 22.835], [2.34, 7.607, 24.408], [2.506, 6.082, 20.65], [3.911, 4.81, 21.225], [9.34, 9.086, 23.026], [0.047, 9.457, 16.819], [5.843, 2.365, 24.417], [4.048, 10.329, 21.246], [5.838, 0.735, 20.507], [9.544, 7.185, 15.585], [9.206, 5.87, 20.362], [5.837, 6.365, 22.818], [9.04, 4.76, 15.799], [0.593, 4.948, 23.301], [2.341, 3.831, 23.02], [7.592, 8.753, 24.841], [0.591, 3.51, 24.835], [7.654, 10.396, 21.238], [9.341, 7.609, 24.409], [0.231, 2.193, 17.629], [0.642, 9.53, 21.246], [7.885, 7.592, 20.866], [3.501, 7.798, 20.828], [6.941, 6.232, 14.377], [9.428, 7.814, 17.588], [4.091, 10.2, 23.317], [9.801, 0.589, 19.587], [9.344, 6.361, 22.822], [2.495, 2.302, 20.957], [7.592, 10.201, 23.319], [5.842, 3.836, 23.022], [7.592, 1.068, 24.794], [2.342, 2.363, 24.417], [0.591, 10.2, 23.318], [9.345, 3.831, 23.018], [7.594, 4.947, 23.298], [0.594, 1.066, 24.794], [4.089, 8.752, 24.837], [9.157, 9.209, 20.431], [4.092, 1.066, 24.792], [7.169, 2.368, 20.586], [0.612, 5.482, 21.095], [2.093, 0.774, 19.843], [8.99, 5.821, 18.251], [5.842, 9.09, 23.03], [7.595, 3.51, 24.832], [5.842, 1.117, 22.835], [5.84, 7.608, 24.408], [5.975, 0.758, 18.303], [6.202, 9.2, 17.728], [7.579, 4.932, 21.24], [4.091, 4.947, 23.3], [2.34, 9.086, 23.026], [3.698, 6.178, 16.139], [9.342, 1.112, 22.836], [8.244, 9.204, 18.503], [7.589, 6.313, 24.772], [4.415, 8.182, 17.813], [0.874, 0.262, 18.141], [1.141, 6.815, 14.281], [0.861, 4.492, 16.986], [4.09, 3.508, 24.833], [9.255, 2.085, 20.801], [5.835, 7.52, 20.87], [5.822, 4.045, 20.464], [3.327, 3.564, 16.358], [6.225, 2.454, 17.405], [0.661, 4.118, 14.372], [5.384, 9.446, 15.774], [5.181, 1.173, 14.103], [6.477, 4.692, 16.52], [0.796, 8.351, 15.145], [1.991, 9.055, 18.822], [7.972, 2.544, 17.357], [3.001, 7.202, 17.264], [2.679, 6.121, 18.683], [0.592, 2.618, 21.338], [10.124, 7.642, 19.548], [7.298, 7.533, 16.932], [5.527, 3.516, 18.6], [5.831, 9.167, 19.734], [4.57, 2.36, 20.802], [9.033, 10.366, 12.5], [7.512, 5.926, 15.917], [0.531, 1.651, 13.228], [9.374, 3.794, 19.691], [2.417, 9.453, 20.518], [5.597, 1.892, 15.657], [0.332, 5.593, 15.435], [5.699, 6.017, 19.769], [2.49, 3.392, 19.142], [2.123, 3.043, 17.416], [4.756, 2.461, 13.14]]}, "structure_after_r2SCAN": {"cell_angstrom": [10.5, 10.5, 30.0], "elements": "O Si O Si O O Si Si O Si O Si O O O O Si O O O O Si Si O O O Si O O O O O Si O O O O Si O O O O Si O O Si Si Si O O O Si O O Si O O O O O O Si Si O O O O O Si Si Si Si O Hf O O Hf O O O Hf Hf O O O Hf O Hf O Hf O O Hf O O O O Hf O O O O O Hf Hf O O Hf Hf O O Hf Hf O Hf O O Hf O O O O O O O O Hf O Hf O Hf O O O O O O Hf O O O Hf Hf Hf O Ti O O Mo O Ti O O Mo O O O O O O O O Mo O O Ti O Ti O O Mo O", "tags": "0011100001111100010101111001100101010111011010111111001101100000000000111122222221121211112122221211111121212222222221211112222111221212111121111111111111111111111111111111", "positions_angstrom": [[10.264, 2.8, 5.436], [2.263, 7.018, 6.981], [4.029, 5.37, 12.55], [7.677, 0.438, 12.059], [3.938, 7.462, 10.972], [3.798, 2.827, 8.226], [10.419, 5.594, 7.476], [8.931, 3.667, 5.945], [3.517, 6.931, 5.978], [4.68, 6.842, 12.304], [6.198, 2.241, 9.279], [4.594, 2.54, 9.598], [7.746, 4.486, 11.617], [4.414, 7.761, 13.604], [2.628, 7.058, 8.561], [5.298, 7.05, 7.802], [6.586, 6.3, 8.394], [6.568, 0.05, 13.223], [7.691, 7.498, 8.459], [8.664, 6.699, 10.673], [1.378, 5.684, 6.798], [0.18, -0.036, 12.667], [4.085, 8.762, 14.816], [9.048, 2.621, 9.944], [0.617, 9.291, 13.704], [4.754, 1.205, 6.284], [3.985, 2.627, 6.621], [7.002, -0.005, 10.644], [10.071, 3.526, 12.165], [5.816, 10.239, 8.255], [1.142, 0.468, 6.067], [2.713, 8.314, 15.603], [9.658, 3.0, 8.507], [1.029, 6.634, 16.689], [2.437, 2.69, 6.073], [2.193, 3.32, 12.113], [10.167, 6.987, 8.253], [7.288, 5.937, 11.121], [4.238, 3.71, 10.6], [3.716, -0.273, 14.068], [7.506, 3.908, 5.159], [1.402, 8.084, 10.494], [5.942, 0.63, 9.595], [3.308, 9.922, 7.377], [0.766, -0.05, 11.144], [5.055, 7.336, 6.214], [0.615, 9.388, 9.932], [9.048, 7.532, 9.32], [6.358, 5.658, 9.826], [7.842, 2.029, 12.153], [9.544, 8.987, 9.776], [3.148, 4.472, 11.519], [1.452, 8.335, 6.473], [1.031, 9.946, 8.473], [2.579, 7.032, 10.166], [4.419, 0.98, 10.166], [5.306, 8.948, 5.991], [2.246, 5.515, 10.646], [6.294, 6.81, 12.054], [5.923, 6.235, 5.349], [10.247, 4.506, 8.659], [1.723, 9.815, 7.052], [6.281, 4.722, 5.92], [6.855, 5.044, 7.41], [4.933, 3.802, 5.992], [8.547, 2.899, 7.328], [9.44, 5.187, 6.255], [0.447, 2.175, 7.922], [0.943, 2.064, 6.352], [4.836, 10.209, 6.949], [0.862, 2.994, 12.974], [8.687, 3.202, 11.431], [2.48, 0.763, 17.13], [9.447, 3.242, 17.45], [0.606, 5.617, 24.603], [0.601, 8.059, 24.665], [9.355, 1.671, 24.242], [2.352, 5.666, 22.644], [4.101, 5.616, 24.601], [2.353, 0.419, 22.66], [2.352, 6.912, 24.233], [2.518, 5.369, 20.45], [3.933, 4.131, 21.068], [9.352, 8.391, 22.851], [0.023, 8.961, 16.676], [5.854, 1.671, 24.242], [4.063, 9.638, 21.069], [5.856, 0.068, 20.359], [9.477, 6.634, 15.453], [9.219, 5.24, 20.165], [5.849, 5.67, 22.644], [9.184, 4.211, 15.555], [0.605, 4.253, 23.126], [2.352, 3.137, 22.845], [7.603, 8.059, 24.666], [0.603, 2.815, 24.661], [7.641, 9.698, 21.08], [9.352, 6.915, 24.235], [0.267, 1.657, 17.426], [0.68, 8.878, 21.066], [7.904, 6.932, 20.685], [3.462, 7.117, 20.635], [6.939, 5.583, 14.202], [9.438, 7.27, 17.446], [4.103, 9.505, 23.142], [9.846, -0.004, 19.453], [9.355, 5.667, 22.648], [2.512, 1.676, 20.816], [7.604, 9.507, 23.145], [5.854, 3.141, 22.847], [7.604, 0.373, 24.619], [2.353, 1.668, 24.243], [0.603, 9.505, 23.143], [9.356, 3.137, 22.843], [7.606, 4.253, 23.124], [0.606, 0.372, 24.619], [4.101, 8.057, 24.663], [9.184, 8.588, 20.282], [4.104, 0.371, 24.618], [7.188, 1.708, 20.44], [0.618, 4.843, 20.905], [2.104, 0.149, 19.7], [8.981, 5.253, 18.054], [5.854, 8.395, 22.855], [7.606, 2.816, 24.657], [5.853, 0.423, 22.66], [5.852, 6.913, 24.233], [6.018, 0.146, 18.197], [6.237, 8.614, 17.582], [7.615, 4.262, 21.066], [4.102, 4.253, 23.126], [2.352, 8.392, 22.852], [3.482, 5.698, 15.886], [9.354, 0.418, 22.662], [8.267, 8.633, 18.392], [7.601, 5.618, 24.597], [4.483, 7.533, 17.591], [0.908, -0.244, 17.994], [1.086, 6.5, 14.149], [0.87, 3.994, 16.947], [4.102, 2.814, 24.659], [9.286, 1.506, 20.636], [5.858, 6.871, 20.719], [5.844, 3.385, 20.315], [3.349, 3.109, 16.311], [6.303, 1.801, 17.3], [1.015, 3.794, 14.351], [5.358, 9.122, 15.736], [5.127, 0.892, 13.99], [6.732, 4.164, 16.465], [0.817, 8.012, 15.024], [2.049, 8.464, 18.58], [8.048, 1.853, 17.169], [2.965, 6.702, 17.123], [2.678, 5.552, 18.48], [0.605, 2.009, 21.212], [10.146, 7.036, 19.385], [7.318, 7.024, 16.723], [5.587, 2.908, 18.439], [5.826, 8.503, 19.56], [4.584, 1.692, 20.632], [9.06, 10.258, 12.475], [7.639, 5.416, 15.712], [0.635, 1.405, 13.257], [9.389, 3.178, 19.473], [2.446, 8.789, 20.314], [5.577, 1.574, 15.547], [0.405, 5.191, 15.367], [5.702, 5.368, 19.636], [2.453, 2.886, 19.105], [2.134, 2.569, 17.338], [4.683, 2.175, 13.027]]}, "run_times": ["melt and quench of 2 cells with the learned potential PET-MAD, 64 runs (172 atoms): 2,129 to 6,232 s each on 4 vCPUs (AMD EPYC, Intel Xeon).", "r²SCAN relaxation, 128 runs (172 atoms): 163 to 1,168 s each on 16 vCPUs (AMD EPYC, Intel Xeon).", "HSE06 single point, 4 runs (172 atoms): 788 to 1,011 s each on 16 vCPUs (AMD EPYC)."]}